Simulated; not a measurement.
{"formula": "Ba3CoNb2O9", "space_group": "P-3m1", "property": "Bader charges", "method": {"name": "r²SCAN+U (U = 2.3 eV on Co), with Bader's analysis of the density", "program": "our DFT code", "known_error": "In our tests on over 100 crystals, our DFT code's and VASP's mean charges of an element differed by 0.01 e in the median, and by about 0.3 e at most, in perchlorates, where our DFT code's match a calculation with all the electrons."}, "notes": ["Sites are numbered by element in the order of the structure's list, and are given only where an element's atoms differ by 0.05 e or more.", "A Bader charge is not an oxidation state: in a salt it's usually smaller, and in an alloy it also counts how the atoms share the space.", "Our own script averages the atoms' charges, and gives any maximum of the density on a bond between two like atoms of a non-metal or metalloid to those atoms.", "The remaining notes are on the crystal's structure and ground state.", "In our tests on oxides, the gap in r²SCAN with a U missed measured ones by 0.5 eV on average, and was about as often too wide as too narrow.", "r²SCAN+U can choose the wrong magnetic order, or give one to a crystal that really has none."], "values": {"mean_charges_e": {"Ba": 1.59, "Co": 1.44, "Nb": 2.8, "O": -1.31}, "charges_of_unlike_sites_e": {"O1": -1.35, "O2": -1.29}, "mean_basin_volumes_Å3": {"Ba": 21.4, "Co": 9.1, "Nb": 8.9, "O": 12.8}}, "structure": {"cell": {"a": 5.784, "c": 7.114}, "sites": [["Ba", "1a", 0, 0, 0], ["Ba", "2d", "1/3", "2/3", 0.3357], ["Co", "1b", 0, 0, 0.5], ["Nb", "2d", "1/3", "2/3", 0.8227], ["O", "3e", 0.5, 0, 0], ["O", "6i", 0.1722, 0.8278, 0.6753]], "relaxed_in": "r²SCAN+U (U = 2.3 eV on Co)", "starting_structure": "a calculated one from the Materials Project"}, "ground_state": {"method": "r²SCAN+U", "program": "our DFT code", "energy_above_hull_meV_per_atom": 0, "magnetic_order": "antiferromagnetic"}, "run_times": {"this_property": ["Our DFT code, r²SCAN+U single point with Bader charges (30 atoms, 144 k-points, spin-polarised): 35 s on 16 vCPUs (AMD EPYC)."]}}